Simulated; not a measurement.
{"formula": "Mg2Si", "space_group": "Fm-3m", "property": "sound speeds, the Debye temperature, and rough estimates of the thermal conductivity", "method": {"name": "Christoffel's equation for sound, starting from the crystal as relaxed in PBE+D3", "program": "dft", "run_in": "PBE+D3", "by_quantity": ["Debye temperature, longitudinal speed of sound, transverse speed of sound: PBE+D3, from the elastic constants"], "in_general": "The elastic constants, from strained cells in the ground state's own method, give the speeds and the Debye temperature. Cahill's model gives the conductivity of a glass, and Slack's formula a rough one for the crystal, with no scattering calculated and the anharmonicity guessed from Poisson's ratio. In our test on 51 measured crystals, with r²SCAN's elastic constants, Slack's was typically off by a factor of 2.6, either way. The ground state's own program gives the stresses. Our own scripts fit the elastic constants to them, and apply the published formulas."}, "structure": {"cell": {"a": 6.274}, "sites": [["Mg", "8c", 0.25, 0.25, 0.25], ["Si", "4a", 0, 0, 0]], "relaxed_in": "PBE+D3", "starting_structure": "a measured one from the Crystallography Open Database"}, "values": {"longitudinal_sound_speed_of_a_polycrystal_in_km/s": 7.78, "shear_sound_speed_of_a_polycrystal_in_km/s": 4.9, "Debye_mean_of_the_sound_speeds_in_km/s": 5.39, "highest_sound_speed_in_any_direction_in_km/s": 7.79, "lowest_sound_speed_in_any_direction_in_km/s": 4.88, "acoustic_impedance_of_a_polycrystal_in_MRayl": 16.0, "Debye_temperature_from_the_elastic_constants_in_K": 586, "least_lattice_thermal_conductivity_at_300_K_by_Cahill's_model_in_W/(m_K)": 1.07, "lattice_thermal_conductivity_at_300_K_by_Slack's_formula_in_W/(m_K)": 53.7}, "notes_on_the_results": {"notes": ["Sound, from the elastic constants by the DFT code's PBE+D3: in a polycrystal 7.78 km/s lengthwise and 4.90 in shear, from a bulk modulus of 58.8 GPa, a shear modulus of 49.5 GPa and a density of 2.06 g/cm³. Its acoustic impedance is 16.0 MRayl.", "The three waves' speeds in km/s are 7.77, 4.91 and 4.91 along a. Over all directions they range from 4.88 to 7.79.", "Debye temperature: 586 K, from a mean speed of 5.39 km/s, which is over the single crystal's directions and weights the slowest waves most.", "Cahill's model gives 1.07 W/(m K) at 300 K for the conductivity that its lattice would have as a glass, which is roughly the least that it could have.", "Slack's formula gives 54 W/(m K) at 300 K, for 3 atoms in the primitive cell and a Grüneisen parameter of 1.18, which is only guessed from Poisson's ratio, 0.17. No scattering of phonons was calculated."]}, "run_times": {"this_calculation": ["PBE+D3 relaxation in a fixed cell for the elastic constants, 2 runs (3 atoms, 17×17×17 k-mesh, 3 steps): 7 to 16 s each on 16 vCPUs (Intel Xeon)."]}}